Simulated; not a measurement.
{"formula": "Na2InNpCl6", "space_group": "R3", "property": "electric field gradients and quadrupole couplings", "method": {"name": "r²SCAN+U (U = 1 eV on Np)", "program": "dft", "known_error": "In our tests on 74 crystals, none a known magnet or with a U, 83 quadrupole couplings lay typically 10% from the measured ones, but small ones can be far off, and in four salts with nearly degenerate d orbitals Fe's Mössbauer splittings were mostly 1.6 to 3 times too large."}, "notes": ["The gradients are for atoms at rest. Vzz is the tensor's principal value of largest size. A coupling is the size of eQVzz/h, for the isotope's tabulated quadrupole moment Q (Stone, IAEA, INDC(NDS)-0833, 2021). A site's number counts its element's sites in the structure's order.", "Spin–orbit coupling is left out, which can move the gradients at and beside In and Np. In our tests it moved some heavy elements' by next to nothing, and Bi's in Bi₂Se₃ by over half.", "The gradients are those of the magnetic state, whose order, uneven filling of the orbitals or slight distortion can give a site a gradient or an asymmetry that the structure's symmetry forbids. Where it makes a site's atoms differ, the largest is given. An NQR line leaves out the hyperfine field of that order, which would split it.", "The remaining notes are on the crystal's structure and ground state.", "The ground state's moments on neptunium are the spins alone, without the orbital moments that spin–orbit coupling brings. The real moments on neptunium, and their order, may be quite different, or they may vanish.", "r²SCAN+U can choose the wrong magnetic order, or give one to a crystal that really has none."], "caution": "The crystal's structure or ground state is in some doubt; see the notes after the results.", "structure": {"cell": {"a": 7.21, "c": 19.512}, "sites": [["Na", "3a", 0, 0, 0], ["Na", "3a", 0, 0, 0.4879], ["In", "3a", 0, 0, 0.2061], ["Np", "3a", 0, 0, 0.6857], ["Cl", "9b", 0.0133, 0.3438, 0.753], ["Cl", "9b", 0.0216, 0.6044, 0.2572]], "relaxed_in": "r²SCAN+U (U = 1 eV on Np)", "starting_structure": "a calculated one from the Alexandria database"}, "values": {"sites": {"Na1": {"Vzz_1e21_V_per_m2": 0.05, "asymmetry": 0.0, "isotope": "23Na", "quadrupole_coupling_size_MHz": 0.126, "highest_NQR_line_MHz": 0.063}, "Na2": {"Vzz_1e21_V_per_m2": 0.006, "asymmetry": 0.0, "isotope": "23Na", "quadrupole_coupling_size_MHz": 0.014, "highest_NQR_line_MHz": 0.007}, "In": {"Vzz_1e21_V_per_m2": 2.14, "asymmetry": 0.0, "isotope": "115In", "quadrupole_coupling_size_MHz": 40.0, "highest_NQR_line_MHz": 6.67}, "Np": {"Vzz_1e21_V_per_m2": null}, "Cl1": {"Vzz_1e21_V_per_m2": 3.02, "asymmetry": 0.7, "Vzz_axis": "towards a neighbouring Np", "isotope": "35Cl", "quadrupole_coupling_size_MHz": 5.96, "highest_NQR_line_MHz": 3.21}, "Cl2": {"Vzz_1e21_V_per_m2": 2.71, "asymmetry": 0.56, "Vzz_axis": "at 89° to its shortest bond (to Na)", "isotope": "35Cl", "quadrupole_coupling_size_MHz": 5.34, "highest_NQR_line_MHz": 2.81}}}, "ground_state": {"method": "r²SCAN+U", "program": "dft", "energy_above_hull_meV_per_atom": 46, "magnetic_order": "ferromagnetic", "kind_of_order_is_decided_in_this_method": false}, "notes_on_the_results": {"notes": ["In 10²¹ V/m², Vzz comes out as −2.88 (asymmetry 0.00) at Np. That isn't given as a value, since the f shell may be partly filled, and this calculation can't be relied on for which of its orbitals are filled.", "By Löwdin's projections, Cl1's p orbital along the axis of Vzz holds 1.79 electrons, and the two across it 1.88 each on average; Cl2's p orbital along the axis of Vzz holds 1.78 electrons, and the two across it 1.87 each on average. These counts move charge from anions to cations, so they compare only between sites with like neighbours, and to about 0.03 electron. In our tests an imbalance of under 0.2 electron followed the gradient poorly.", "The remaining notes are on the crystal's structure and ground state.", "The magnetic order is undecided, since the lowest states are too close to rank with confidence. The spins lie 7.2 Å or more apart and hardly couple, so they would be paramagnetic at all but the lowest temperatures.", "The electrons with a U may settle in several states, and this is the lowest that a search found in this cell."]}, "run_times": {"this_property": ["r²SCAN+U single point with electric field gradients (10 atoms, 200 k-points, spin-polarised): 31 s on 16 vCPUs (Intel Xeon).", "r²SCAN+U single point (10 atoms, 200 k-points, spin-polarised): 50 s on 16 vCPUs (Intel Xeon).", "Together these used 22 vCPU-minutes."]}}